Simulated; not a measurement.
{"formula": "V12NiAl3", "space_group": "Pmmm", "property": "Bader charges", "method": {"name": "r²SCAN, with Bader's analysis of the density", "program": "our DFT code", "known_error": "In our tests on over 100 crystals, our DFT code's and VASP's mean charges of an element differed by 0.01 e in the median, and by about 0.3 e at most, in perchlorates, where our DFT code's match a calculation with all the electrons."}, "notes": ["Sites are numbered by element in the order of the structure's list, and are given only where an element's atoms differ by 0.05 e or more.", "A Bader charge is not an oxidation state: in a salt it's usually smaller, and in an alloy it also counts how the atoms share the space.", "Our own script averages the atoms' charges, and gives any maximum of the density on a bond between two like atoms of a non-metal or metalloid to those atoms.", "Electrons between the atoms, as in an electride, count as an atom's unless the density has a maximum there."], "caution": "The crystal's structure or ground state is in some doubt; see the notes after the results.", "values": {"mean_charges_e": {"V": 0.22, "Ni": -1.48, "Al": -0.38}, "charges_of_unlike_sites_e": {"V1": 0.3, "V2": 0.11, "V3": 0.27, "V4": 0.19, "V5": 0.22, "Al1": -0.46, "Al2": -0.34}, "mean_basin_volumes_Å3": {"V": 12.8, "Ni": 16.1, "Al": 14.4}}, "structure": {"cell": {"a": 4.711, "b": 4.742, "c": 9.552}, "sites": [["V", "2m", 0, 0.2553, 0], ["V", "2n", 0, 0.2362, 0.5], ["V", "2s", 0.5, 0, 0.1145], ["V", "2s", 0.5, 0, 0.3681], ["V", "4x", 0.2541, 0.5, 0.2436], ["Ni", "1f", 0.5, 0.5, 0], ["Al", "1h", 0.5, 0.5, 0.5], ["Al", "2q", 0, 0, 0.2485]], "relaxed_in": "r²SCAN", "starting_structure": "a calculated one from the Alexandria database"}, "ground_state": {"method": "r²SCAN", "program": "our DFT code", "energy_above_hull_meV_per_atom": 80, "magnetic_order": "ferrimagnetic", "kind_of_order_is_decided_in_this_method": false}, "notes_on_the_results": {"notes": ["The remaining notes are on the crystal's structure and ground state.", "The magnetic order is undecided, since the lowest states are too close to rank with confidence. DFT often gives a metal weak moments that the real one lacks, so this one's may not be real."]}, "run_times": {"this_property": ["Our DFT code, r²SCAN single point with Bader charges (16 atoms, 432 k-points, spin-polarised): 1.7 min on 16 vCPUs (AMD EPYC)."]}}